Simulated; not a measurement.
{"formula": "CaPtF6", "space_group": "P-31c", "property": "lattice thermal conductivity", "of": {"temperature_K": 300}, "method": {"name": "the phonons' Boltzmann equation with three-phonon, four-phonon and isotope scattering, and wave-like tunnelling between branches, on forces from r²SCAN", "program": "The DFT code, phono3py 4.13 and FourPhonon 1.3, with our own scripts for the force constants", "known_error": "In our test of r²SCAN near 300 K on 7 crystals with such strongly damped phonons, it was typically a factor of 1.4 from the measured value, and mostly too low."}, "notes": ["The crystal is taken as perfectly ordered, and any mixing of its elements on one kind of site, as in a solid solution, would usually lower the conductivity, and greatly if their masses differ widely.", "The conductivity is a mean over directions, for the perfect lattice as it is at 0 K, whether or not that survives to this temperature.", "The force constants were fitted to the forces in 84 randomly displaced supercells, with Born charges found by perturbation theory with r²SCAN.", "The strongest bonds set the cubic forces' share, which says little of a loosely held atom.", "The carriers' medians are weighted by the heat that each mode carries, and that of the free path needn't be the product of the other two. These medians follow whichever modes still carry the heat, so more scattering can raise them.", "Branches are counted from the lowest at each wavevector.", "The phonons' mesh has 405 wavevectors, and a listed mode's share of the heat is that of all its equivalent wavevectors together. The modes nearest Γ also stand for the longer waves that the mesh misses, so their shares, and those of the lowest frequencies, depend on the mesh. The four-phonon rates are sampled at random, so the lifetime and share of a mode that is scattered mostly that way can be far off.", "Tunnelling between branches is in the conductivity, and is left out of the shares of the heat and of the medians.", "Wavevectors q are in the reciprocal axes of the conventional cell.", "The values leave out spin–orbit coupling.", "The remaining notes are on the crystal's structure and ground state.", "In our tests on compounds of Rh, Ir, Pd, Pt or Au with oxygen or a halogen, the gap in r²SCAN was typically 30 to 50% narrower than HSE06's, which may itself be too wide.", "With spin–orbit coupling a gap in r²SCAN is usually too narrow, so it needn't be nearer the real one than the gap without."], "caution": "Some of these results are doubtful; see the notes after them.", "values": {"conductivity_W_per_m_K": 2.1, "conductivity_by_axis_W_per_m_K": {"a": 1.6, "b": 1.6, "c": 3.1}, "isotopically_pure_conductivity_W_per_m_K": 2.1, "conductivity_in_100_nm_grains_W_per_m_K": 1.9, "conductivity_by_axis_within_one_100_nm_grain_W_per_m_K": {"a": 1.4, "b": 1.4, "c": 2.8}, "frequency_below_which_heat_is_carried_in_100_nm_grains_cm-1": {"50%": 50, "90%": 239}, "percent_of_heat_by_the_lowest_three_branches_in_100_nm_grains": 52, "lattice_thermal_diffusivity_mm2_per_s": 0.89, "isochoric_heat_capacity_MJ_per_m3_K": 2.36, "heat_carriers": {"median_free_path_nm": 7.8, "median_speed_km_per_s": 1.9, "median_lifetime_ps": 4.1, "percent_of_heat_capacity_that_carries_half_the_heat": 2.6}, "frequency_below_which_heat_is_carried_cm-1": {"50%": 42, "90%": 226}, "percent_of_heat_by_frequency_cm-1": {"0 to 50": 56, "50 to 100": 21, "100 to 150": 5, "150 to 200": 5, "200 to 250": 5, "250 to 300": 5, "over 300": 2}, "percent_of_heat_by_branch": {"1": 18, "2": 20, "3": 18, "4": 8, "5": 6, "6": 4, "7 to 48": 26}, "modes_that_carry_the_most_heat": [{"branch": 2, "at": "q = (1/9, 0, 1/5)", "equivalent_wavevectors": 12, "frequency_cm-1": 19, "speed_km_per_s": 2.6, "lifetime_ps": 17, "percent_of_heat": 5.6}, {"branch": 3, "at": "q = (1/9, 0, 1/5)", "equivalent_wavevectors": 12, "frequency_cm-1": 36, "speed_km_per_s": 3.5, "lifetime_ps": 6.1, "percent_of_heat": 3.7}, {"branch": 3, "at": "q = (1/9, 0, 0)", "equivalent_wavevectors": 6, "frequency_cm-1": 21, "speed_km_per_s": 2.4, "lifetime_ps": 19, "percent_of_heat": 3.4}, {"branch": 3, "at": "q = (0, 0, 1/5)", "equivalent_wavevectors": 2, "frequency_cm-1": 22, "speed_km_per_s": 3.3, "lifetime_ps": 29, "percent_of_heat": 2.7}, {"branch": 1, "at": "q = (1/9, 0, 1/5)", "equivalent_wavevectors": 12, "frequency_cm-1": 13, "speed_km_per_s": 1.4, "lifetime_ps": 25, "percent_of_heat": 2.3}, {"branch": 2, "at": "q = (1/9, 0, 0)", "equivalent_wavevectors": 6, "frequency_cm-1": 20, "speed_km_per_s": 2.4, "lifetime_ps": 13, "percent_of_heat": 2.2}, {"branch": 1, "at": "q = (1/9, 0, 2/5)", "equivalent_wavevectors": 12, "frequency_cm-1": 23, "speed_km_per_s": 2.2, "lifetime_ps": 9.4, "percent_of_heat": 1.8}, {"branch": 1, "at": "q = (1/9, 0, 0)", "equivalent_wavevectors": 6, "frequency_cm-1": 10, "speed_km_per_s": 1.1, "lifetime_ps": 40, "percent_of_heat": 1.6}], "heat_capacity_weighted_anharmonic_linewidth_percent_of_frequency": 4.5, "cubic_forces_at_classical_thermal_displacements_percent_of_harmonic": 17, "four_phonon_percent_of_heat_carrying_phonons_scattering": 26, "tunnelling_percent_of_conductivity": 22}, "structure": {"cell": {"a": 5.175, "c": 9.996}, "sites": [["Ca", "2c", "1/3", "2/3", 0.25], ["Pt", "2b", 0, 0, 0], ["F", "12i", -0.0024, 0.3013, 0.1148]], "relaxed_in": "r²SCAN", "starting_structure": "a calculated one from the Alexandria database"}, "ground_state": {"method": "r²SCAN", "program": "dft", "energy_above_hull_meV_per_atom": 0, "magnetic_order": "none"}, "notes_on_the_results": {"notes": ["The conductivity would be 35% higher without four-phonon scattering, and unchanged in the relaxation-time approximation.", "Our own correction for the longest sound waves, which phono3py's mesh samples poorly, gives 8% of the conductivity.", "The grains' walls are taken to scatter every phonon. The conductivity in grains includes 0.47 W/(m K) of tunnelling, which was calculated again with the walls' scattering added to the modes' widths. The values by axis within one grain include tunnelling.", "Tunnelling isn't calculated again for the mean values without four-phonon scattering and with one isotope of each element, but is held at 0.46 W/(m K).", "By the fitted force constants, the lowest optical mode at Γ is 72 cm⁻¹, moving the atoms mostly perpendicular to c, with 65% of its kinetic energy on Pt and 35% on F; and the lowest mode of the waves that double the cell, at M, is 33 cm⁻¹, moving the atoms mostly perpendicular to c, with 57% of its kinetic energy on Pt, 31% on F and 11% on Ca. Under 40 cm⁻¹ the fit can be off by tens of cm⁻¹, and can hide a weak instability. A mode can be low because its atoms are heavy, so these shares needn't show which atom is held most loosely.", "At 300 K its phonons are strongly damped. Heat then also shifts their frequencies, which is left out, and can change the value by a third or more.", "A separate calculation of its harmonic spectrum, by frozen waves, found no imaginary mode at its own wavevectors."]}, "run_times": {"this_property": ["Drawing of randomly displaced supercells: 2 s on 4 vCPUs (AMD EPYC).", "r²SCAN single point, 72 runs: from 7 s (80 atoms, 4 k-points) to 19 s (64 atoms, 6 k-points) on 16 vCPUs, summing to 13 min.", "r²SCAN single point, 16 runs (48 atoms): from 13 s (6 k-points) to 26 s (2×2×2 k-mesh) on 4 vCPUs (AMD EPYC), summing to 5.4 min.", "r²SCAN DFPT permittivity and Born charges with their ground state (16 atoms, 48 k-points, further k-points of its own for the field's response): 17 s on 16 vCPUs (AMD EPYC).", "phono3py and FourPhonon, phonon Boltzmann transport with three-phonon scattering and randomly sampled four-phonon processes, after a fit of force constants to given forces (16 atoms, 405 three-phonon q-points): 3.0 min on 16 vCPUs (AMD EPYC).", "Together these used 4.8 vCPU-hours."]}}